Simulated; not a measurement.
{"formula": "CsNaZnCl4", "space_group": "P2_1/m", "property": "refractive index and optical absorption", "method": {"name": "r²SCAN+rVV10 by independent particles, moved to HSE06's gap, without excitons, local fields, phonons or spin–orbit coupling", "program": "dft", "known_error": "In our tests on 54 crystals with direct gaps over 1.2 eV, it missed the refractive index measured below the gap by 3% on average, while Abbe numbers were about a quarter too high, and absorption near the edge was often only half the measured."}, "notes": ["The onsets rest on HSE06's gap, which is too narrow in such halides, and leave out excitons, which lower a real edge and so take back part of that error. In our tests on five, that gap lay from 1.5 eV under the measured edge of absorption to 0.3 above it.", "The remaining notes are on the crystal's structure and ground state.", "The gap of a halide in r²SCAN+rVV10 is typically 25 to 35% too narrow, by our tests."], "values": {"refractive_index_at_long_wavelengths": 1.65, "electronic_permittivity": 2.73, "refractive_index_at_589_nm": 1.67, "refractive_index_at_589_nm_by_polarisation": {"along b": 1.66, "at 5° from a": 1.67, "nearly perpendicular to the ab plane": 1.68}, "birefringence_at_long_wavelengths": 0.019, "birefringence_at_589_nm": 0.02, "abbe_number": 47, "onset_of_direct_absorption_at_1_per_μm_eV": 6.06, "onset_above_band_gap_eV": 0.08, "onset_of_direct_absorption_at_10_per_μm_eV": 6.83, "direct_absorption_at_589_nm_per_μm": 0, "efficiency_of_an_ideal_solar_cell_0.5_μm_thick_by_direct_absorption_percent": 0.0}, "structure": {"cell": {"a": 6.437, "b": 7.005, "c": 9.237, "beta": 109.88}, "sites": [["Cs", "2e", 0.2406, 0.25, 0.4355], ["Na", "2e", 0.2929, 0.25, 0.9576], ["Zn", "2e", 0.7089, 0.25, 0.8256], ["Cl", "2e", 0.8782, 0.25, 0.6478], ["Cl", "2e", 0.9505, 0.25, 0.0646], ["Cl", "4f", 0.4738, -0.0022, 0.7883]], "relaxed_in": "r²SCAN+rVV10", "starting_structure": "a calculated one from the Alexandria database"}, "ground_state": {"method": "r²SCAN+rVV10", "program": "dft", "energy_above_hull_meV_per_atom": 21, "magnetic_order": "none"}, "notes_on_the_results": {"notes": ["Every transition is moved up by 0.83 eV, which makes the least direct gap 5.98 eV, as in HSE06. That is also its band gap.", "The transition across r²SCAN+rVV10's least direct gap, at Γ, is allowed: its Kane energy 2|p|²/m is 2.15 eV, as a mean over polarisations.", "Some polarisation reaches 1 per μm at 5.99 eV, and at 6.36 eV all of them do, a spread of 0.37 eV. The first polarisation lies along b and the last at 7° from c, 90° apart.", "Up to 13 eV, the mean ε₂, smoothed by 0.1 eV, has peaks of 2.0 at 7.8 eV, 4.0 at 9.4 eV and 3.9 at 10.4 eV."]}, "run_times": {"this_property": ["HSE06 single point with band energies (14 atoms, 18 k-points, bands at 7 k-points): 24 s on 16 vCPUs (Intel Xeon).", "r²SCAN+rVV10 single point with independent-particle optics (14 atoms, 54 k-points, 128 bands, k·p interpolation between the k-points): 2.6 min on 4 vCPUs (Intel Xeon).", "r²SCAN+rVV10 single point with independent-particle optics (14 atoms, 54 k-points, 1 k-point for the optics, 39 empty bands): 78 s on 4 vCPUs (Intel Xeon).", "Together these used 22 vCPU-minutes."]}}